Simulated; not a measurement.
{"formula": "Mo3SnN", "space_group": "Pm-3m", "property": "optical response and colour of a metal", "method": {"name": "r²SCAN", "program": "dft", "known_error": "In our tests on 21 metals, its reflectance near 633 nm missed the measured one by 4 percentage points in the median, but by 19 to 28 in copper, TiN and AuAl₂, and in an earlier test by 38 in VN."}, "notes": ["The spectrum is that of independent particles, without local fields or spin–orbit coupling. The free electrons' damping isn't calculated, but taken as 0.1 eV. The transitions between bands are smeared by 0.1 eV, and their lifetimes, which would smooth peaks and dips, are left out.", "A reflectance is a flat surface's at normal incidence, and the colour is that of its mirror reflection in daylight. They and ε are means over polarisations. The film is free-standing and has that mean ε, and the sunlight is AM1.5G. The sphere is far smaller than the wavelength, and a value for a range is a mean over photon energy. The dip is the lowest clear local minimum from 390 to 750 nm, and its place is only rough.", "The lowest plasmon is taken as the first energy at which ε₁ rises through zero with an ε₂ under 2, or under 5 if that zero is sharp. The strongest peak of energy loss can lie far higher. Over 8 eV ε₁ often grazes zero, so the plasmon can be many eV wide, and another zero could have counted. Its energy hasn't been tested against measurement."], "structure": {"cell": {"a": 4.164}, "sites": [["Mo", "3c", 0, 0.5, 0.5], ["Sn", "1a", 0, 0, 0], ["N", "1b", 0.5, 0.5, 0.5]], "relaxed_in": "r²SCAN", "starting_structure": "a calculated one from the Open Quantum Materials Database"}, "values": {"unscreened_plasma_energy_of_free_electrons_eV": 4.47, "lowest_plasmon_eV": 19.59, "interband_onset_eV": null, "reflectance_percent": {"450 nm": 62, "550 nm": 62, "633 nm": 67, "650 nm": 67}, "permittivity_at_633_nm": {"ε1": -9.2, "ε2": 35}, "dip_in_reflectance": {"wavelength_nm": 480, "reflectance_percent": 55}, "interband_ε2": {"0.5 eV": 105, "0.75 eV": 54, "1 eV": 40, "1.25 eV": 39, "1.5 eV": 47, "2 eV": 34, "3 eV": 20, "5 eV": 7.7}, "plasmonic_quality_−ε1/ε2_at_633_nm": 0.26, "colour_CIELAB": {"L*": 83, "a*": 5, "b*": 2, "C*": 6}, "sunlight_absorbed_by_an_opaque_piece_percent": 35, "daylight_through_a_10_nm_film_percent": 16, "absorption_of_a_small_sphere_in_water_um2_per_um3": {"400 to 700 nm": 10, "700 to 1350 nm": 3.2}, "mean_interband_ε2_from_800_to_2500_nm": 51}, "ground_state": {"method": "r²SCAN", "program": "dft", "energy_above_hull_meV_per_atom": 131, "magnetic_order": "none"}, "notes_on_the_results": {"notes": ["The mean ε₁ first rises through zero at 1.03 eV, but with an ε₂ of 41 that is too damped to count as a plasmon. The lowest zero that is sharp, or has little loss, is the plasmon at 19.59 eV.", "Up to 8 eV, the mean ε₂ of the transitions between bands has 5 peaks, of which the lowest in energy and the most prominent are 108 at 0.4 eV, 47 at 1.6 eV, 29 at 2.8 eV and 16 at 4.2 eV. It is already over 1 at 0.3 eV, the lowest energy that is looked at, so no onset is given. A clear window, in which it stays under 1 just above the plasmon, is looked for only where the plasmon lies under 5 eV.", "Between 0.5 and 5 eV, a small sphere of it in water absorbs with its most prominent peak at 3.76 eV, where its cross-section for each volume is 51 μm² per μm³ and ε is −2.3 + 7.7i. The sphere's plasmon needs ε₁ near −3.5 and a small ε₂."]}, "run_times": {"this_property": ["r²SCAN single point with independent-particle optics (5 atoms, 864 k-points, 71 bands, k·p interpolation between the k-points): 15 s on 4 vCPUs (AMD EPYC)."]}}